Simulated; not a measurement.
{"formula": "C22H32N4O4", "space_group": "P-1", "property": "effective masses", "method": {"name": "r²SCAN+rVV10 without spin–orbit coupling or phonons, as the bare bands' conductivity masses, averaged over each edge's carriers at 300 K", "program": "The DFT code and BoltzTraP2 26.3.1"}, "notes": ["A carrier's mass is the harmonic mean over directions.", "The distance to the next band is the least at one k-point, among the states within 0.1 eV of the edge.", "A density-of-states mass gives the effective density of states at 300 K, and can lie under the conductivity mass where a band isn't parabolic.", "Values are capped at 50 mₑ. A heavier mass is only rough, and the interpolation's noise can make it far too light.", "Coordinates of k are in the reciprocal axes of the conventional cell.", "The remaining notes are on the crystal's structure and ground state.", "In a crystal of molecules, the gap in r²SCAN+rVV10 was typically 35 to 45% narrower than by G₀W₀ in our tests."], "caution": "Some of these results are doubtful; see the notes after them.", "values": {"electron_mass_mₑ": 2.7, "electron_masses_by_direction_mₑ": {"at 3° from the normal to the bc plane": 1.2, "at 2° from the normal to the ac plane": 5.3, "at 3° from c": 13}, "electron_density_of_states_mass_mₑ": 3.8, "effective_density_of_conduction_states_at_300_K_per_cm3": 1.9e+20, "conduction_bottom_at": "zone-boundary point k = (0, 0.5, 0)", "distance_to_the_next_conduction_band_eV": 0.01, "hole_mass_mₑ": 11, "hole_masses_by_direction_mₑ": {"at 2° from a": 4.5, "at 10° from the normal to the ac plane": 32, "at 10° from c": "over 50"}, "hole_density_of_states_mass_mₑ": 8.2, "effective_density_of_valence_states_at_300_K_per_cm3": 5.9e+20, "valence_top_at": "zone-boundary point k = (0, 0.5, −0.5)", "distance_to_the_next_valence_band_eV": 0.06}, "structure": {"cell": {"a": 4.97, "b": 8.796, "c": 12.317, "alpha": 105.65, "beta": 91.33, "gamma": 89.87}, "sites": [["C", "2i", 0.0477, 0.366, 0.3183], ["C", "2i", 0.0898, 0.8737, 0.8204], ["C", "2i", 0.0774, 0.808, 0.4448], ["C", "2i", 0.1302, 0.7158, 0.7666], ["C", "2i", 0.1299, 0.0462, 0.2106], ["C", "2i", 0.1837, 0.6435, 0.3999], ["C", "2i", 0.2653, 0.2867, 0.3503], ["C", "2i", 0.3048, 0.128, 0.2972], ["C", "2i", 0.3482, 0.3596, 0.0071], ["C", "2i", 0.352, 0.5116, 0.1028], ["C", "2i", 0.3881, 0.3961, 0.8946], ["H", "2i", 0.1414, 0.1873, 0.552], ["H", "2i", 0.1998, 0.4398, 0.6233], ["H", "2i", 0.1493, 0.8805, 0.3919], ["H", "2i", 0.1598, 0.8575, 0.53], ["H", "2i", 0.1591, 0.2955, 0.0055], ["H", "2i", 0.2265, 0.9367, 0.8873], ["H", "2i", 0.1836, 0.5869, 0.0915], ["H", "2i", 0.2194, 0.4703, 0.8804], ["H", "2i", 0.2164, 0.1899, 0.8013], ["H", "2i", 0.3027, 0.655, 0.7899], ["H", "2i", 0.3419, 0.8476, 0.1776], ["H", "2i", 0.3258, 0.485, 0.1836], ["H", "2i", 0.4137, 0.274, 0.7279], ["H", "2i", 0.4017, 0.3477, 0.4175], ["H", "2i", 0.4753, 0.0669, 0.3221], ["H", "2i", 0.5108, 0.281, 0.0199], ["O", "2i", 0.1603, 0.8924, 0.157], ["O", "2i", 0.4294, 0.6196, 0.3912], ["N", "2i", -0.0029, 0.5279, 0.3691], ["N", "2i", 0.3945, 0.2479, 0.8031]], "relaxed_in": "r²SCAN+rVV10", "starting_structure": "a measured one from the Crystallography Open Database"}, "ground_state": {"method": "r²SCAN+rVV10", "program": "dft", "energy_above_hull_meV_per_atom": 117, "magnetic_order": "none"}, "notes_on_the_results": {"notes": ["The valence band comes within 0.02 eV of its top at the zone-boundary point k = (0, 0.5, 0) too.", "Holes, whose edge lies at the zone-boundary point k = (0, 0.5, −0.5): 4.45 mₑ at 2° from a, 32.0 at 10° from the normal to the ac plane and 51 at 10° from c, with a harmonic mean of 10.9. Their band comes within 0.02 eV of that edge at the zone-boundary point k = (0, 0.5, 0), where the gap counts as direct. Their density-of-states mass, with all bands and valleys, is 8.24 mₑ. At the edge's own wavevector, the next band lies 0.08 eV lower. Among the states within 0.1 eV of the edge, that vertical distance falls to about 0.06 eV.", "The remaining notes are on the crystal's structure and ground state.", "Its volume ends 5% smaller than in the measured structure from which it began. The calculation leaves out thermal and zero-point expansion."], "on_the_method": {"known_error": "We have no test on crystals of molecules or on bands as narrow as its holes', whose masses depend strongly on the functional, and whose real carriers often hop as small polarons."}}, "run_times": {"this_property": ["r²SCAN+rVV10 single point with band energies, 6 runs (62 atoms, 24 k-points): from 8 s (bands at 2 k-points) to 40 s (bands at 320 k-points) on 16 vCPUs (AMD EPYC), summing to 3.0 min.", "BoltzTraP2, band interpolation and Boltzmann transport (62 atoms, 6 bands, 556 irreducible k-points): 8 s on 4 vCPUs (AMD EPYC).", "Together these used 49 vCPU-minutes."]}}